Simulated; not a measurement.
{"formula": "NaAg5Cl12", "space_group": "P-1", "property": "effective masses", "method": {"name": "r²SCAN+rVV10 without spin–orbit coupling or phonons, as the bare bands' conductivity masses, averaged over each edge's carriers at 300 K", "program": "The DFT code and BoltzTraP2 26.3.1"}, "notes": ["A carrier's mass is the harmonic mean over directions.", "The distance to the next band is the least at one k-point, among the states within 0.1 eV of the edge.", "The moments are held in their order, which a real crystal may have lost at 300 K. Another order, even of nearly the same energy, can halve or double a heavy mass.", "Values are capped at 50 mₑ. A heavier mass is only rough, and the interpolation's noise can make it far too light.", "The calculated cell is nearly 6 copies of a smaller one. That folds the bands, so the next band can be the same one, brought from another wavevector.", "The remaining notes are on the crystal's structure and ground state.", "Without a U, the gap in r²SCAN+rVV10 of a compound with moments on an open d shell can be several times too narrow.", "r²SCAN+rVV10 can choose the wrong magnetic order, or give one to a crystal that really has none."], "caution": "Some of these results are doubtful; see the notes after them.", "structure": {"cell": {"a": 6.488, "b": 6.478, "c": 11.474, "alpha": 84.67, "beta": 79.44, "gamma": 66.66}, "sites": [["Na", "1a", 0, 0, 0], ["Ag", "1f", 0.5, 0, 0.5], ["Ag", "2i", 0.1653, 0.6691, 0.5044], ["Ag", "2i", 0.3315, 0.3318, 1], ["Cl", "2i", 0.0956, 0.3228, 0.8679], ["Cl", "2i", 0.1665, 0.3846, 0.3753], ["Cl", "2i", 0.1688, 0.955, 0.6299], ["Cl", "2i", 0.2754, 0.0495, 0.1316], ["Cl", "2i", 0.4102, 0.6312, 0.882], ["Cl", "2i", 0.4899, 0.7149, 0.375]], "relaxed_in": "r²SCAN+rVV10", "starting_structure": "a calculated one from the Alexandria database"}, "values": {"electron_mass_mₑ": 22, "electron_masses_by_direction_mₑ": {"at 16° from [11−1]": 12, "at 12° from [111]": 21, "at 3° from [1−10]": "over 50"}, "electron_mass_within_layers_mₑ": 26, "electron_density_of_states_mass_mₑ": 11, "effective_density_of_conduction_states_at_300_K_per_cm3": 9.5e+20, "distance_to_the_next_conduction_band_of_its_spin_eV": 0.08, "hole_mass_mₑ": 18, "hole_masses_by_direction_mₑ": {"at 15° from [111]": 10, "at 12° from [11−1]": 19, "at 12° from [1−10]": "over 50"}, "hole_mass_within_layers_mₑ": 18, "hole_density_of_states_mass_mₑ": 12, "effective_density_of_valence_states_at_300_K_per_cm3": 1e+21, "distance_to_the_next_valence_band_of_its_spin_eV": 0.0}, "ground_state": {"method": "r²SCAN+rVV10", "program": "dft", "energy_above_hull_meV_per_atom": 29, "magnetic_order": "antiferromagnetic", "kind_of_order_is_decided_in_this_method": false}, "notes_on_the_results": {"notes": ["Electrons: 12.2 mₑ at 16° from [11−1], 21.3 at 12° from [111] and 110 at 3° from [1−10], with a harmonic mean of 21.8. Within the layers the mass runs from 14.4 mₑ at 3° from [110] to 110 at 3° from [1−10], with a harmonic mean of 25.5, or 22.4 with the heavier counted as 50. Their density-of-states mass, with all bands and valleys, is 11.3 mₑ. At the edge's own wavevector, the next band of its spin lies 0.13 eV higher. Among the states within 0.1 eV of the edge, that vertical distance falls to about 0.08 eV.", "Holes: 10.0 mₑ at 15° from [111], 19.2 at 12° from [11−1] and 57 at 12° from [1−10], with a harmonic mean of 17.7. Within the layers the mass runs from 11.1 mₑ at 5° from [110] to 52 at 5° from [1−10], with a harmonic mean of 18.3, or 18.2 with the heavier counted as 50. Their density-of-states mass, with all bands and valleys, is 12.0 mₑ. At the edge's own wavevector, the next band of its spin lies 0.07 eV lower. Among the states within 0.1 eV of the edge, that vertical distance falls to zero.", "The gap of these bands, 0.24 eV, is well under HSE06's, 0.65, so their edges may be other states than the real ones, or have other shapes.", "The remaining notes are on the crystal's structure and ground state.", "The magnetic order is undecided, since the lowest states are too close to rank with confidence.", "The gap depends on the order: in r²SCAN+rVV10 and on the same k-points, another state, with a net moment of 2.0 μB per formula unit, has no gap."], "on_the_method": {"known_error": "We have no test on magnets or on bands as narrow as its electrons' and holes', whose masses depend strongly on the functional, and whose real carriers often hop as small polarons."}}, "run_times": {"this_property": ["r²SCAN+rVV10 single point with band energies, 8 runs (36 atoms, 128 k-points, spin-polarised): from 2.5 min (bands at 1 k-point) to 9.3 min (bands at 160 k-points) on 16 vCPUs (Intel Xeon), summing to 49 min.", "BoltzTraP2, band interpolation and Boltzmann transport (36 atoms, 22 bands, 253 irreducible k-points): 5 s on 4 vCPUs (Intel Xeon).", "Together these used 13 vCPU-hours."]}}